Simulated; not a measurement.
{"formula": "KCoScBr6", "space_group": "C2", "property": "band gap", "method": {"name": "HSE06, without phonons or spin–orbit coupling", "program": "dft", "known_error": "In our tests on 44 magnetic insulators of 3d metals, HSE06 missed the measured gap, mostly an edge of absorption, by 0.7 eV on average, and was usually too wide."}, "notes": ["Whether the gap is direct is judged in the zone of the magnetic cell, which is twice as large as the crystal's primitive cell and folds its bands.", "Excitations within a partly filled d shell can absorb light far below this gap.", "The remaining notes are on the crystal's structure and ground state.", "The crystal's structure is within 0.1 Å of space group P312.", "r²SCAN+U+rVV10 can choose the wrong magnetic order, or give one to a crystal that really has none.", "With a U, an order of the d orbitals can distort a crystal far more than it really does."], "caution": "The crystal's structure or ground state is in some doubt; see the notes after the results.", "structure": {"cell": {"a": 6.771, "b": 11.768, "c": 7.027, "beta": 90.19}, "sites": [["K", "2a", 0, 0, 0], ["Co", "2b", 0, 0.6665, 0.5], ["Sc", "2b", 0, 0.3336, 0.5], ["Br", "4c", 0.1259, 0.5023, 0.7177], ["Br", "4c", 0.1805, 0.8145, 0.714], ["Br", "4c", 0.1884, 0.1838, 0.7156]], "relaxed_in": "r²SCAN+U+rVV10 (U = 2.3 eV on Co)", "starting_structure": "a calculated one from the Alexandria database"}, "values": {"band_gap_eV": 3.9, "gap_type": "indirect", "least_direct_gap_eV": 3.95, "sizes_of_the_largest_moments_within_atomic_spheres_μB": {"Co": 2.69}}, "ground_state": {"method": "r²SCAN+U+rVV10", "program": "dft", "energy_above_hull_meV_per_atom": 27, "band_gap_eV": 2.96, "magnetic_order": "antiferromagnetic", "kind_of_order_is_decided_in_this_method": false}, "notes_on_the_results": {"notes": ["The remaining notes are on the crystal's structure and ground state.", "The crystal's relaxation began in space group P312 with 9 atoms in the primitive cell, and didn't keep that symmetry.", "The magnetic order is undecided, since the lowest states are too close to rank with confidence.", "The gap depends on the order: in r²SCAN+U+rVV10 and on the same k-points, another state, with a net moment of 3.0 μB per formula unit, has a gap that is 0.07 eV narrower."]}, "run_times": {"this_property": ["HSE06 single point with band energies (18 atoms, 18 k-points, bands at 9 k-points, spin-polarised): 2.6 min on 32 vCPUs (Intel Xeon)."]}}